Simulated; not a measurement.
{"formula": "Rh2RuIrSe8", "space_group": "P2/m", "property": "relaxed structure and formation energy", "method": {"name": "r²SCAN", "program": "dft", "known_error": "On compounds other than oxides and halides in our tests, it missed measured formation enthalpies by 0.06 eV per atom and volumes by 1.6% on average. Its competing phases and elements may have used any of our builds. Put on one zero, their energies agreed within 0.13 meV per atom in nine of ten, but about one magnetic run in fifty ended in another state."}, "notes": ["A learned potential took the relaxation's first steps, and DFT finished it. No distortion of lower symmetry was looked for, except any that an order of spins or orbitals brings, so the crystal may be unstable against one.", "The values with spin–orbit coupling rest on a further run, with no atom moved. All the others leave it out.", "The hull is built from a list of measured and predicted phases of these elements, in the same method. Most of those were relaxed by a learned potential and then loosely by DFT, which in a few left the potential's cell as it was.", "In our tests the cohesive energies of 22 transition metals missed by 0.4 eV per atom on average, and a compound carries its elements' errors in proportion.", "The states at the Fermi level are averaged over about 0.1 eV.", "A label such as Se1 counts that element's sites, in the structure's order.", "The formation energy is relative to fcc Rh, hcp Ru, fcc Ir and trigonal Se.", "Our list of phases has no other structure of this formula, so none was compared."], "values": {"formation_energy_eV_per_atom": -0.422, "energy_above_hull_meV_per_atom": 71, "cohesive_energy_eV_per_atom": 4.13, "band_gap_eV": 0.0, "states_at_fermi_level_per_eV_per_atom": 0.69, "unenhanced_sommerfeld_coefficient_mJ_per_K2_per_mol_of_atoms": 1.61, "density_g_per_cm3": 8.18, "volume_Å3_per_atom": 19.14, "magnetic_order": "none", "formation_energy_with_spin_orbit_eV_per_atom": -0.42, "band_gap_with_spin_orbit_eV": 0.0, "states_at_fermi_level_with_spin_orbit_per_eV_per_atom": 0.7, "dimensions_of_bonding": 3, "is_polar": false, "nearest_neighbours_Å": {"Ru–Se": 2.47, "Ir–Se": 2.49, "Rh–Se": 2.49}, "neighbours": {"Rh": "6 Se (2 at 2.49 and 4 at 2.51 Å) [RhSe₆ octahedron, angles 81 to 98°]", "Ru": "6 Se at 2.47 Å [RuSe₆ octahedron, angles 81 to 99°]", "Ir": "6 Se (2 at 2.49 and 4 at 2.50 Å) [IrSe₆ octahedron, angles 80 to 100°]", "Se1": "1 Ru at 2.47 Å, 2 Rh at 2.51 Å and 1 Se at 2.62 Å", "Se2": "1 Ir at 2.49 Å, 2 Rh at 2.51 Å and 1 Se at 2.64 Å", "Se3": "1 Ru at 2.47 Å, 1 Rh at 2.49 Å, 1 Ir at 2.50 Å and 1 Se at 2.71 Å"}, "shortest_distances_of_other_pairs_Å": {"Rh–Rh": 3.78, "Ru–Ir": 3.8}, "lowest_mixture_of_other_formulas": [{"formula": "RhSe2", "space_group": "Pnma", "share_of_atoms": 0.5, "formation_energy_eV_per_atom": -0.517, "structure_is_from": "the Materials Project"}, {"formula": "IrSe2", "space_group": "Pnma", "share_of_atoms": 0.25, "formation_energy_eV_per_atom": -0.416, "structure_is_from": "the Materials Project"}, {"formula": "RuSe2", "space_group": "Pa-3", "share_of_atoms": 0.25, "formation_energy_eV_per_atom": -0.524, "structure_is_from": "the Materials Project"}], "energy_above_that_mixture_meV_per_atom": 71}, "structure": {"cell": {"a": 5.041, "b": 7.599, "c": 5.996, "beta": 90.27}, "sites": [["Rh", "2i", 0, 0.2489, 0], ["Ru", "1g", 0.5, 0, 0.5], ["Ir", "1h", 0.5, 0.5, 0.5], ["Se", "2m", 0.2887, 0, 0.8713], ["Se", "2n", 0.2848, 0.5, 0.8734], ["Se", "4o", 0.2202, 0.248, 0.372]], "relaxed_in": "r²SCAN", "before_relaxation": {"source": "a calculated one from the Alexandria database", "space_group": "P2/m", "cell": {"a": 5.044, "b": 7.7, "c": 6.036, "beta": 90.2}, "sites": [["Rh", "2i", 0, 0.249, 0], ["Ru", "1g", 0.5, 0, 0.5], ["Ir", "1h", 0.5, 0.5, 0.5], ["Se", "2m", 0.2883, 0, 0.8714], ["Se", "2n", 0.2851, 0.5, 0.8743], ["Se", "4o", 0.2197, 0.2477, 0.3735]]}}, "notes_on_the_results": {"notes": ["Through its 6 Se, Rh shares edges with 2 Rh, and corners with 4 Ru and 4 Ir. Through its 6 Se, Ru shares edges with 2 Ir, and corners with 8 Rh. Through its 6 Se, Ir shares edges with 2 Ru, and corners with 8 Rh.", "No lower state came from starting with parallel or opposed spins."]}, "run_times": {"relaxation_and_ground_state": ["The learned potential PET-MAD, first guess at the structure, which DFT may not use (12 atoms): 14 s on 4 vCPUs (Intel Xeon).", "r²SCAN single point, 3 runs (12 atoms): from 17 s to 28 s (both of those: 144 k-points, light settings) on 4 vCPUs (Intel Xeon), summing to 71 s.", "r²SCAN single point, 9 runs: from 9 s (12 atoms, 144 k-points, spin-polarised, light settings) to 44 s (24 atoms, 72 k-points, spin-polarised, light settings) on 16 vCPUs, summing to 2.4 min.", "r²SCAN relaxation (12 atoms, 180 k-points, 6 steps): 32 s on 16 vCPUs (Intel Xeon).", "r²SCAN single point with band energies (12 atoms, 200 k-points, bands at 280 k-points): 12 s on 16 vCPUs (AMD EPYC).", "r²SCAN single point with density of states (12 atoms, 90 k-points, 720-point k-mesh for the density of states): 12 s on 16 vCPUs (AMD EPYC).", "r²SCAN+SOC single point with density of states (12 atoms, 90 k-points, 720-point k-mesh for the density of states): 46 s on 16 vCPUs (AMD EPYC).", "Together these used 72 vCPU-minutes."]}}